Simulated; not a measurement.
{"formula": "Na2Ce2CrS6", "space_group": "C2/m", "property": "relaxed structure and formation energy", "method": {"name": "r²SCAN", "program": "dft", "known_error": "On magnetic metals in our tests, it missed measured formation enthalpies by 0.08 eV per atom and volumes by 2% on average. Its competing phases and elements may have used any of our builds. Put on one zero, their energies agreed within 0.13 meV per atom in nine of ten, but about one magnetic run in fifty ended in another state."}, "notes": ["A learned potential took the relaxation's first steps, and DFT finished it. No distortion of lower symmetry was looked for, except any that an order of spins or orbitals brings, so the crystal may be unstable against one.", "The hull is built from a list of measured and predicted phases of these elements, in the same method. Most of those were relaxed by a learned potential and then loosely by DFT, which in a few left the potential's cell as it was.", "In our tests the cohesive energies of 22 transition metals missed by 0.4 eV per atom on average, and a compound carries its elements' errors in proportion.", "The states at the Fermi level are averaged over about 0.1 eV.", "A label such as S1 counts that element's sites, in the structure's order.", "The formation energy is relative to bcc Na, fcc Ce, antiferromagnetic bcc Cr and orthorhombic S₈.", "Our list of phases has no other structure of this formula, so none was compared.", "r²SCAN leaves the 4f electron of trivalent Ce at the Fermi level, which can make an insulator a metal. A partly filled 4f shell has several states in r²SCAN, and a calculation can end in one that is up to 0.1 eV per atom above the lowest.", "Without a U, r²SCAN can turn an insulating sulfide or selenide with moments into a metal, as r²SCAN did GaV₄S₈ in our tests, though most such metals had no gap in HSE06 either.", "r²SCAN can give a metal moments that are too large, or that the real one lacks, and can choose the wrong order.", "The moment on Ce is the spin alone, without the orbital moment, which opposes the spin and is usually larger."], "caution": "Some of these results are doubtful; see the notes after them.", "structure": {"cell": {"a": 6.848, "b": 11.629, "c": 7.018, "beta": 108.33}, "sites": [["Na", "4g", 0, 0.1662, 0], ["Ce", "4h", 0, 0.3345, 0.5], ["Cr", "2c", 0, 0, 0.5], ["S", "4i", 0.2237, 0, 0.286], ["S", "8j", 0.2216, 0.1534, 0.716]], "relaxed_in": "r²SCAN", "before_relaxation": {"source": "a calculated one from the Alexandria database", "space_group": "C2/m", "cell": {"a": 6.841, "b": 11.615, "c": 7.074, "beta": 108.05}, "sites": [["Na", "4g", 0, 0.1658, 0], ["Ce", "4h", 0, 0.3342, 0.5], ["Cr", "2c", 0, 0, 0.5], ["S", "4i", 0.2242, 0, 0.288], ["S", "8j", 0.2209, 0.1529, 0.7141]]}}, "values": {"formation_energy_eV_per_atom": -1.703, "energy_above_hull_meV_per_atom": 90, "cohesive_energy_eV_per_atom": 4.55, "band_gap_eV": 0.0, "states_at_fermi_level_per_eV_per_atom": 0.92, "unenhanced_sommerfeld_coefficient_mJ_per_K2_per_mol_of_atoms": 2.16, "density_g_per_cm3": 3.57, "volume_Å3_per_atom": 24.12, "magnetic_order": "ferromagnetic", "kind_of_order_is_decided_in_this_method": false, "net_moment_μB_per_formula_unit": 4.0, "dimensions_of_bonding": 3, "is_polar": false, "nearest_neighbours_Å": {"Cr–S": 2.46, "Ce–S": 2.76, "Na–S": 2.86}, "neighbours": {"Na": "6 S (4 at 2.86 and 2 at 3.10 Å) [NaS₆ octahedron, angles 76 to 100°]", "Ce": "6 S (2 at 2.76, 2 at 2.78 and 2 at 2.79 Å) [CeS₆ octahedron, angles 78 to 98°]", "Cr": "6 S (2 at 2.46 and 4 at 2.52 Å) [CrS₆ octahedron]", "S1": "1 Cr at 2.46 Å, 2 Ce at 2.78 Å and 2 Na at 2.86 Å", "S2": "1 Cr at 2.52 Å, 2 Ce at 2.76 and 2.79 Å and 2 Na at 2.86 and 3.10 Å"}, "shortest_distances_of_other_pairs_Å": {"Ce–Ce": 3.85, "Na–Na": 3.87, "Ce–Cr": 3.89}, "lowest_mixture_of_other_formulas": [{"formula": "Ce3S5", "space_group": "Pnma", "share_of_atoms": 0.364, "formation_energy_eV_per_atom": -2.314, "structure_is_by_analogy": true}, {"formula": "NaCrS2", "space_group": "R-3m", "share_of_atoms": 0.364, "formation_energy_eV_per_atom": -1.269, "structure_is_from": "the Materials Project"}, {"formula": "Na2CeS3", "space_group": "C2/m", "share_of_atoms": 0.273, "formation_energy_eV_per_atom": -1.796, "structure_is_by_analogy": true}], "energy_above_that_mixture_meV_per_atom": 90}, "notes_on_the_results": {"notes": ["Through its 6 S, Na shares edges with 3 Na, 4 Ce and 2 Cr, and corners with 4 Ce and 2 Cr. Through its 6 S, Ce shares edges with 4 Na, 3 Ce and 3 Cr, and corners with 4 Na. Through its 6 S, Cr shares edges with 4 Na and 6 Ce, and corners with 4 Na.", "The magnetic order is undecided, since the lowest states are too close to rank with confidence.", "Any gap is under 0.05 eV. Its Fermi level lies less than 0.1 eV above a gap of about 1.0 eV, with 1 electron between them for every 11 atoms, and less than 0.1 eV below a gap of about 0.5 eV, with 1 hole between them for every 11 atoms."]}, "run_times": {"relaxation_and_ground_state": ["The learned potential PET-OMat, first guess at the structure, which DFT may not use (11 atoms): 7 s on 4 vCPUs (Intel Xeon).", "r²SCAN single point, 2 runs (11 atoms): 25 s (32 k-points, spin-polarised) and 40 s (192 k-points, light settings) on 4 vCPUs (Intel Xeon).", "r²SCAN single point, 6 runs (spin-polarised, light settings): from 19 s (22 atoms, 96 k-points) to 91 s (44 atoms, 60 k-points) on 16 vCPUs (Intel Xeon), summing to 4.0 min.", "r²SCAN relaxation (11 atoms, 160 k-points, spin-polarised, 6 steps): 7.4 min on 16 vCPUs (Intel Xeon).", "r²SCAN single point, 14 runs (spin-polarised): from 21 s (11 atoms, 192 k-points, light settings) to 8.8 min (22 atoms, 192 k-points) on 16 vCPUs, summing to 25 min.", "r²SCAN single point with band energies, 2 runs (11 atoms, 384 k-points, spin-polarised): 3.7 min (bands at 244 k-points) and 6.4 min (bands at 11 k-points) on 16 vCPUs (Intel Xeon).", "Together these used 12 vCPU-hours."]}}